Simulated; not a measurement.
{"material": "amorphous Ti₀.₉Zr₀.₁O₂ on monolayer MoS₂", "family": "amorphous insulators on monolayer channels", "design": {"channel": "MoS2", "host": "Ti", "guest": "Zr", "share": 0.1, "nitrogen": 0}, "what": "one periodic stack of amorphous Ti₀.₉Zr₀.₁O₂ and monolayer MoS₂, with two interfaces", "formula": "Mo12Ti34Zr4H8O80S24", "method": "A stack is periodic, with one perfect trigonal prismatic sheet of 12 formula units between the two faces of a film of the insulator. The film was melted and quenched alone by the learned potential PET-MAD, with every mass set to 25 u, and four hydrogens on each face, which extra anions balance (two H₂O in an oxide). Restraints kept it within 21 Å, the anions apart, and each hydrogen on an anion near its face. That potential, with D3's dispersion, laid the sheet on the film and set the stack's height. Then r²SCAN+rVV10 relaxed its atoms for up to about eight steps at Γ, and r²SCAN at one other k-point lined up the sheet and the film's middle by the potentials at their atoms. The insulator's edges are medians over 6 cells of the glass alone, which PET-MAD quenched and r²SCAN relaxed. They are from PBE0 with 1/ε∞ of exact exchange, in one snapshot of PET-MAD's zero-point and 300 K vibrations. The sheet is cut from the 2H crystal, as r²SCAN+rVV10 relaxes that. Its edges are the free sheet's in HSE06, each moved as spin–orbit coupling moves r²SCAN's. The code is our DFT code, but for the crystal, the spin–orbit shifts and the glass's ε∞, which are VASP's.", "check_against_measurements": {"summary": "This method failed its check, against 20 barriers for holes by photoemission on MoS₂ and WS₂ of one or more layers. A change of insulator was 1.31 eV off (root mean square), where 0.5 was allowed and predicting no change gives 1.28. The values were 1.0 eV off, and the worst, one each of TiO₂ and ZnO, 2.5 eV. Three changes of channel on silica were 0.95 eV off, against 0.57. Six conduction edges by internal photoemission were from 0.4 eV too low to 1.4 eV too high. These figures are from before hydrogen was tethered to the anions in the melt. The channel's gap, which the barrier for electrons subtracts, is unchecked, as are the density, the permittivity and the bonds.", "properties": {}}, "caveats": ["The barriers rest on the dipoles of the film's faces, which the potential and the assumed amount of hydrogen set, and the standard errors leave that out. The potential feels no long-range field, and nothing keeps a film unpolarised. So a stack's barriers are for the film's middle, between faces whose own can differ by 2 eV. An insulator that is grown on a sheet may meet it quite differently, and its screening of the sheet's gap isn't included.", "A stack has a gap if r²SCAN gives it over 0.3 eV at its one k-point. The others are averaged in, and the mean is unsound if they are the majority.", "By our own rule, a cell is partly crystallised if its cations' strongest Bragg peak is over half a perfect crystal's. Glassy ones have 0.15 to 0.4 of it, and some lie between.", "The hybrid's gaps of these glasses can miss those of real films by about 2 eV either way. Silica's is 9.9 eV against a measured 8.9 (Afanas'ev and Stesmans, 2000).", "The quick quench leaves defects in some films, such as molecules of water, or silicon with under four anions."], "against_photoemission": "This very pair wasn't compared. In the check's TiO₂ on monolayer MoS₂, the barrier for holes is within 0.1 eV of one group's measured value. In the check's TiO₂ on multilayer MoS₂, the barrier for holes is 2.49 eV above one group's measured value. Those two groups' measurements conflict by about 2.5 eV, once the calculated change with thickness is allowed for. This design may miss by another amount.", "this_stack": {"electron_barrier_ev": 0.47, "hole_barrier_ev": 2.277, "r2scan_gap_at_one_k_point_ev": 1.648}, "mean_of_all_stacks": {"electron_barrier_ev": 0.521, "hole_barrier_ev": 2.227, "percent_with_a_gap": 100.0}, "partly_crystallised": false, "strongest_bragg_peak_of_the_cations": 0.27, "closest_pair_across_without_hydrogen": {"atoms": "S–O", "angstrom": 2.92}, "hydrogens_on_no_anion": 0, "oxygens_with_two_or_more_hydrogens": 1, "quench_ps": 14.7, "structure_from_learned_potential": {"lattice_angstrom": [[11.0, 0.0, 0.0], [-5.5, 9.526, 0.0], [0.0, 0.0, 23.027]], "sites_fractional": [["Mo", 0.1681, 0.6412, 0.0565], ["S", 0.8345, 0.3073, 0.9873], ["S", 0.834, 0.3062, 0.1213], ["Mo", 0.3345, 0.9754, 0.0566], ["S", 0.0023, 0.6417, 0.9887], ["S", 0.9997, 0.6383, 0.1233], ["Mo", 0.168, 0.1413, 0.057], ["S", 0.8331, 0.8058, 0.9903], ["S", 0.835, 0.8081, 0.125], ["Mo", 0.3343, 0.4742, 0.0575], ["S", 0.0014, 0.1403, 0.9894], ["S", 0.0011, 0.1422, 0.124], ["Mo", 0.5008, 0.8086, 0.0573], ["S", 0.1693, 0.4751, 0.989], ["S", 0.1664, 0.4742, 0.1243], ["Mo", 0.5011, 0.3081, 0.0568], ["S", 0.1673, 0.9747, 0.9894], ["S", 0.1683, 0.9752, 0.1243], ["Mo", 0.6676, 0.6405, 0.058], ["S", 0.3341, 0.3077, 0.9898], ["S", 0.3349, 0.3078, 0.1248], ["Mo", 0.8342, 0.9739, 0.0569], ["S", 0.502, 0.6425, 0.991], ["S", 0.5008, 0.6419, 0.1251], ["Mo", 0.6667, 0.1404, 0.0551], ["S", 0.3351, 0.809, 0.9894], ["S", 0.3337, 0.8088, 0.1244], ["Mo", 0.8336, 0.4735, 0.0553], ["S", 0.4995, 0.1419, 0.9885], ["S", 0.502, 0.1418, 0.1239], ["Mo", 0.0012, 0.8073, 0.0569], ["S", 0.666, 0.4757, 0.9892], ["S", 0.6686, 0.4735, 0.1245], ["Mo", 0.0014, 0.3075, 0.0556], ["S", 0.6675, 0.9726, 0.9889], ["S", 0.6676, 0.976, 0.1241], ["O", 0.4787, 0.1531, 0.5566], ["Zr", 0.5203, 0.1135, 0.6828], ["O", 0.3557, 0.6637, 0.3451], ["Ti", 0.4917, 0.3265, 0.5817], ["O", 0.8318, 0.3645, 0.2373], ["Ti", 0.4193, 0.5363, 0.68], ["O", 0.8672, 0.3626, 0.8155], ["O", 0.9037, 0.3364, 0.3464], ["O", 0.6382, 0.3199, 0.6358], ["O", 0.3766, 0.1906, 0.6612], ["Ti", 0.6735, 0.6393, 0.4766], ["O", 0.3791, 0.4693, 0.284], ["O", 0.6239, 0.4136, 0.2888], ["O", 0.811, 0.6163, 0.6433], ["O", 0.1832, 0.0929, 0.3361], ["O", 0.4144, 0.4959, 0.8679], ["Ti", 0.6945, 0.6849, 0.6057], ["Ti", 0.359, 0.2128, 0.7565], ["Ti", 0.846, 0.8071, 0.8333], ["O", 0.8848, 0.9652, 0.8752], ["O", 0.9084, 0.4534, 0.689], ["O", 0.5348, 0.4998, 0.621], ["O", 0.104, 0.1224, 0.6361], ["Ti", 0.4734, 0.78, 0.5219], ["O", 0.0677, 0.7526, 0.5704], ["O", 0.983, 0.1631, 0.5299], ["Ti", 0.9818, 0.615, 0.6205], ["Ti", 0.6861, 0.258, 0.8087], ["Ti", 0.6214, 0.1086, 0.3955], ["Zr", 0.5748, 0.4808, 0.8104], ["Zr", 0.9531, 0.1873, 0.3442], ["Ti", 0.1892, 0.4742, 0.4595], ["O", 0.0692, 0.3006, 0.2667], ["O", 0.4078, 0.2801, 0.8275], ["Ti", 0.7534, 0.3554, 0.3065], ["O", 0.9844, 0.3749, 0.4586], ["Ti", 0.8934, 0.5538, 0.8196], ["O", 0.0296, 0.1248, 0.4109], ["O", 0.4338, 0.4391, 0.7383], ["O", 0.9651, 0.2805, 0.6202], ["O", 0.5171, 0.905, 0.7005], ["O", 0.0376, 0.7712, 0.2377], ["O", 0.9906, 0.907, 0.4629], ["O", 0.4092, 0.0773, 0.7557], ["O", 0.319, 0.6265, 0.7162], ["Ti", 0.0656, 0.687, 0.2995], ["Ti", 0.7903, 0.8234, 0.3492], ["Ti", 0.2354, 0.4945, 0.3059], ["Ti", 0.1571, 0.2792, 0.5903], ["O", 0.2514, 0.1031, 0.4425], ["O", 0.6524, 0.0602, 0.6199], ["O", 0.9153, 0.6104, 0.4545], ["O", 0.4244, 0.3188, 0.3755], ["O", 0.6256, 0.5377, 0.4056], ["O", 0.8524, 0.0524, 0.6986], ["Ti", 0.1187, 0.5387, 0.7276], ["O", 0.1457, 0.59, 0.2726], ["O", 0.6522, 0.9423, 0.5116], ["O", 0.3156, 0.2818, 0.562], ["Ti", 0.329, 0.0239, 0.4963], ["O", 0.629, 0.1064, 0.8548], ["O", 0.7829, 0.0961, 0.4113], ["Ti", 0.5649, 0.3457, 0.4333], ["Ti", 0.5402, 0.4948, 0.3238], ["Ti", 0.1222, 0.9358, 0.3928], ["O", 0.3417, 0.6719, 0.4654], ["O", 0.9011, 0.8778, 0.7617], ["O", 0.767, 0.8765, 0.6029], ["Ti", 0.8941, 0.2498, 0.6934], ["Ti", 0.0052, 0.7667, 0.4987], ["Ti", 0.0185, 0.0132, 0.7114], ["O", 0.9009, 0.5542, 0.3342], ["O", 0.4825, 0.9248, 0.3958], ["O", 0.6623, 0.6843, 0.8362], ["O", 0.2002, 0.004, 0.5491], ["O", 0.9278, 0.4774, 0.5691], ["Ti", 0.7387, 0.4497, 0.6922], ["O", 0.1662, 0.371, 0.3694], ["O", 0.3385, 0.9416, 0.6426], ["O", 0.4172, 0.738, 0.599], ["O", 0.0833, 0.9057, 0.6761], ["O", 0.959, 0.8258, 0.352], ["O", 0.9293, 0.7064, 0.8624], ["O", 0.5027, 0.1488, 0.4466], ["O", 0.145, 0.6645, 0.6645], ["O", 0.7916, 0.5771, 0.7624], ["Ti", 0.6856, 0.9217, 0.6632], ["O", 0.1539, 0.4353, 0.5374], ["O", 0.5638, 0.6639, 0.5281], ["O", 0.2592, 0.4158, 0.643], ["O", 0.2035, 0.8349, 0.3479], ["O", 0.2908, 0.3823, 0.4596], ["O", 0.7146, 0.195, 0.7281], ["Ti", 0.2195, 0.0279, 0.6278], ["O", 0.7348, 0.8063, 0.4296], ["O", 0.6947, 0.4177, 0.8528], ["Zr", 0.8692, 0.0184, 0.4728], ["O", 0.6599, 0.6822, 0.3073], ["O", 0.7192, 0.3484, 0.404], ["Ti", 0.351, 0.7837, 0.6622], ["O", 0.0747, 0.6088, 0.7867], ["O", 0.8102, 0.7018, 0.5335], ["Ti", 0.9425, 0.3294, 0.5414], ["O", 0.6062, 0.7196, 0.6754], ["O", 0.0497, 0.3457, 0.7347], ["O", 0.5843, 0.4217, 0.5076], ["O", 0.6299, 0.1608, 0.3219], ["O", 0.4185, 0.919, 0.5196], ["O", 0.7568, 0.2243, 0.5169], ["O", 0.1644, 0.1309, 0.7549], ["O", 0.8392, 0.9869, 0.3141], ["O", 0.1277, 0.5883, 0.4028], ["Ti", 0.3132, 0.7636, 0.3929], ["Ti", 0.2413, 0.2481, 0.4055], ["O", 0.5941, 0.3346, 0.7466], ["Ti", 0.935, 0.4824, 0.4081], ["O", 0.1902, 0.8509, 0.4551], ["Ti", 0.6054, 0.0793, 0.546], ["H", 0.9195, 0.3632, 0.2371], ["H", 0.0925, 0.2591, 0.2348], ["H", 0.9886, 0.8225, 0.2428], ["H", 0.2643, 0.1101, 0.3136], ["H", 0.4493, 0.5693, 0.897], ["H", 0.9601, 0.0549, 0.8625], ["H", 0.689, 0.0739, 0.8704], ["H", 0.3539, 0.4066, 0.8865]]}, "structure_after_r2scan": {"lattice_angstrom": [[11.0, 0.0, 0.0], [-5.5, 9.526, 0.0], [0.0, 0.0, 23.027]], "sites_fractional": [["Mo", 0.2028, 0.6291, 0.054], ["S", 0.8689, 0.2952, 0.9858], ["S", 0.8704, 0.2949, 0.1208], ["Mo", 0.3693, 0.9626, 0.0545], ["S", 0.0361, 0.6291, 0.9861], ["S", 0.0362, 0.6279, 0.1217], ["Mo", 0.2032, 0.1289, 0.0545], ["S", 0.8686, 0.7955, 0.9874], ["S", 0.8698, 0.7964, 0.1224], ["Mo", 0.3695, 0.4623, 0.0547], ["S", 0.0366, 0.1285, 0.9866], ["S", 0.0365, 0.1299, 0.1222], ["Mo", 0.5359, 0.7962, 0.0548], ["S", 0.2037, 0.4626, 0.9862], ["S", 0.2022, 0.4623, 0.1221], ["Mo", 0.5365, 0.2963, 0.0549], ["S", 0.2026, 0.9622, 0.9865], ["S", 0.2026, 0.9621, 0.1223], ["Mo", 0.7029, 0.629, 0.0551], ["S", 0.37, 0.2959, 0.9868], ["S", 0.3694, 0.2956, 0.1227], ["Mo", 0.8691, 0.9627, 0.0545], ["S", 0.5366, 0.6297, 0.9874], ["S", 0.5357, 0.629, 0.1228], ["Mo", 0.7023, 0.1288, 0.0541], ["S", 0.37, 0.7965, 0.9865], ["S", 0.3685, 0.7954, 0.1224], ["Mo", 0.8696, 0.4622, 0.054], ["S", 0.5353, 0.1298, 0.9869], ["S", 0.5364, 0.1291, 0.1225], ["Mo", 0.0361, 0.7954, 0.0544], ["S", 0.7024, 0.4631, 0.9872], ["S", 0.704, 0.4626, 0.1227], ["Mo", 0.0365, 0.2956, 0.0536], ["S", 0.702, 0.9619, 0.9867], ["S", 0.7026, 0.963, 0.1225], ["O", 0.4669, 0.1554, 0.5576], ["Zr", 0.5109, 0.1179, 0.6862], ["O", 0.3454, 0.6668, 0.3459], ["Ti", 0.4826, 0.3289, 0.5841], ["O", 0.8233, 0.3697, 0.2372], ["Ti", 0.4088, 0.5389, 0.6804], ["O", 0.8623, 0.3671, 0.8179], ["O", 0.8955, 0.3407, 0.3474], ["O", 0.6275, 0.3225, 0.6372], ["O", 0.3678, 0.196, 0.6626], ["Ti", 0.6668, 0.6456, 0.4777], ["O", 0.3702, 0.4708, 0.286], ["O", 0.6149, 0.4169, 0.2911], ["O", 0.8012, 0.6204, 0.6439], ["O", 0.1667, 0.0985, 0.337], ["O", 0.3944, 0.5096, 0.8589], ["Ti", 0.6852, 0.6896, 0.6061], ["Ti", 0.344, 0.2128, 0.7571], ["Ti", 0.8354, 0.8071, 0.8328], ["O", 0.875, 0.9653, 0.874], ["O", 0.8984, 0.457, 0.6897], ["O", 0.5251, 0.504, 0.6214], ["O", 0.0937, 0.1255, 0.6373], ["Ti", 0.4643, 0.7842, 0.5227], ["O", 0.0634, 0.7508, 0.5687], ["O", 0.9768, 0.1679, 0.5323], ["Ti", 0.9736, 0.6221, 0.6216], ["Ti", 0.6821, 0.2618, 0.8103], ["Ti", 0.6134, 0.1136, 0.397], ["Zr", 0.5611, 0.4803, 0.8115], ["Zr", 0.9454, 0.1918, 0.3456], ["Ti", 0.1792, 0.4784, 0.461], ["O", 0.0619, 0.3026, 0.2687], ["O", 0.3927, 0.2842, 0.8279], ["Ti", 0.746, 0.3595, 0.3067], ["O", 0.9742, 0.378, 0.4598], ["Ti", 0.884, 0.5569, 0.8198], ["O", 0.0216, 0.135, 0.4142], ["O", 0.4272, 0.4398, 0.7371], ["O", 0.9561, 0.2859, 0.6216], ["O", 0.5082, 0.9101, 0.7027], ["O", 0.018, 0.7621, 0.2357], ["O", 0.9822, 0.9126, 0.4628], ["O", 0.3919, 0.0761, 0.7566], ["O", 0.3115, 0.6314, 0.717], ["Ti", 0.0542, 0.6883, 0.2985], ["Ti", 0.7801, 0.8263, 0.3511], ["Ti", 0.2254, 0.4962, 0.3062], ["Ti", 0.1452, 0.2797, 0.5907], ["O", 0.2417, 0.1054, 0.4425], ["O", 0.6437, 0.0643, 0.6219], ["O", 0.9055, 0.6149, 0.4551], ["O", 0.4164, 0.3236, 0.3782], ["O", 0.6161, 0.5431, 0.4075], ["O", 0.8441, 0.0558, 0.6996], ["Ti", 0.1105, 0.543, 0.7282], ["O", 0.1333, 0.5895, 0.2735], ["O", 0.6431, 0.947, 0.5131], ["O", 0.3046, 0.2812, 0.5643], ["Ti", 0.3207, 0.028, 0.4965], ["O", 0.6223, 0.1073, 0.8544], ["O", 0.7735, 0.1001, 0.4131], ["Ti", 0.558, 0.3508, 0.4355], ["Ti", 0.5307, 0.4978, 0.3256], ["Ti", 0.1127, 0.9372, 0.3921], ["O", 0.335, 0.6756, 0.4659], ["O", 0.8856, 0.8718, 0.7596], ["O", 0.7589, 0.8815, 0.6047], ["Ti", 0.8857, 0.2529, 0.695], ["Ti", 0.9975, 0.7713, 0.4986], ["Ti", 0.0051, 0.0096, 0.7107], ["O", 0.8919, 0.5575, 0.3351], ["O", 0.4706, 0.9305, 0.3976], ["O", 0.6522, 0.6836, 0.8373], ["O", 0.1893, 0.0037, 0.5497], ["O", 0.9141, 0.4797, 0.5711], ["Ti", 0.7296, 0.4536, 0.6935], ["O", 0.1586, 0.3773, 0.371], ["O", 0.3303, 0.9469, 0.6438], ["O", 0.4102, 0.7451, 0.6003], ["O", 0.0708, 0.9043, 0.6733], ["O", 0.9481, 0.8266, 0.3534], ["O", 0.9216, 0.7095, 0.8617], ["O", 0.4946, 0.1549, 0.4483], ["O", 0.1365, 0.6676, 0.6647], ["O", 0.7805, 0.5779, 0.7623], ["Ti", 0.6754, 0.9248, 0.6652], ["O", 0.1434, 0.4414, 0.5389], ["O", 0.558, 0.6703, 0.5304], ["O", 0.2493, 0.4212, 0.6429], ["O", 0.1918, 0.8366, 0.3475], ["O", 0.2795, 0.3848, 0.462], ["O", 0.7075, 0.1971, 0.73], ["Ti", 0.2119, 0.0332, 0.6278], ["O", 0.7255, 0.8117, 0.4317], ["O", 0.6854, 0.4208, 0.8523], ["Zr", 0.8626, 0.0242, 0.4746], ["O", 0.6501, 0.6857, 0.3091], ["O", 0.712, 0.3535, 0.4056], ["Ti", 0.343, 0.7891, 0.6636], ["O", 0.0659, 0.6139, 0.7866], ["O", 0.8032, 0.7085, 0.535], ["Ti", 0.9328, 0.3364, 0.5433], ["O", 0.5948, 0.7228, 0.676], ["O", 0.0415, 0.3508, 0.736], ["O", 0.5763, 0.425, 0.5097], ["O", 0.6236, 0.1659, 0.3234], ["O", 0.4088, 0.9222, 0.5203], ["O", 0.747, 0.2268, 0.5188], ["O", 0.1491, 0.1276, 0.755], ["O", 0.8313, 0.9906, 0.317], ["O", 0.1186, 0.593, 0.4054], ["Ti", 0.3032, 0.7668, 0.3933], ["Ti", 0.2326, 0.2527, 0.4072], ["O", 0.5844, 0.3318, 0.7479], ["Ti", 0.9256, 0.485, 0.409], ["O", 0.1813, 0.8545, 0.4548], ["Ti", 0.5959, 0.082, 0.548], ["H", 0.9154, 0.3783, 0.2347], ["H", 0.0818, 0.262, 0.2355], ["H", 0.9573, 0.8019, 0.2352], ["H", 0.24, 0.1168, 0.3094], ["H", 0.4294, 0.5893, 0.8848], ["H", 0.9576, 0.0541, 0.8656], ["H", 0.6786, 0.0751, 0.874], ["H", 0.3218, 0.4275, 0.8783]]}, "definitions": "The barrier for holes is the channel's valence edge less the insulator's, and that for electrons is the insulator's conduction edge less the channel's. By our own rule, the glass's valence edge passes over one filled level for every 20 anions, which in oxides usually puts it 0.2 to 0.7 eV under the highest, and with nitrogen can put it further. Its conduction edge passes over up to as many empty levels that are spread over fewer than ten atoms.", "run_times": ["r²SCAN and HSE06 on the channel in our DFT code, 2 runs (3 to 12 atoms): 8 to 30 s each on 16 vCPUs (AMD EPYC, Intel Xeon).", "melt, quench and vibrations of the glass with PET-MAD, 6 runs (102 atoms): 1,871 to 3,181 s each on 4 vCPUs (AMD EPYC).", "r²SCAN relaxation of the glass in our DFT code, 6 runs (102 atoms): 281 to 571 s each on 16 vCPUs (AMD EPYC, Intel Xeon).", "levels of the glass in our DFT code, once with HSE06 and twice with dielectric-dependent PBE0, 6 runs (102 atoms): 290 to 470 s each on 16 vCPUs (AMD EPYC, Intel Xeon).", "melt and quench of the film with PET-MAD, 16 runs (126 atoms): 878 to 4,429 s each on 4 vCPUs (AMD EPYC, Intel Xeon).", "relaxation of the sheet on the film with PET-MAD and D3, 16 runs (162 atoms): 410 to 1,611 s each on 4 vCPUs (AMD EPYC, Intel Xeon).", "r²SCAN+rVV10 relaxation of the stack in our DFT code, 15 runs (162 atoms): 62 to 128 s each on 16 vCPUs (AMD EPYC, Intel Xeon).", "r²SCAN+rVV10 relaxation of the stack in our DFT code, with no result as it stopped with an error, 2 runs: 146 to 153 s each on 16 vCPUs (AMD EPYC)."]}